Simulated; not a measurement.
{"formula": "SrAg3F12", "space_group": "R-3c", "property": "magnetic ground state among collinear orders", "method": {"name": "r²SCAN", "program": "dft", "known_error": "On oxides and halides that come out as metals without a U in our tests, it told rightly whether a magnet has a net moment or is an antiferromagnet in 25 of 44, and gave moments to 32 of 38 that have no magnetic order. Its competing phases and elements may have used any of our builds. Put on one zero, their energies agreed within 0.13 meV per atom in nine of ten, but about one magnetic run in fifty ended in another state."}, "notes": ["The moments are spins alone, and a site's is that within a sphere whose radius is about 0.4 of its atom's shortest bond.", "A label such as F1 counts that element's sites, in the structure's order.", "Without a U, r²SCAN can turn an insulating oxide or halide with moments into a metal.", "r²SCAN can give a metal moments that are too large, or that the real one lacks, and can choose the wrong order."], "caution": "Some of these results are doubtful; see the notes after them.", "structure": {"cell": {"a": 10.175, "c": 14.577}, "sites": [["Ag", "18e", 0.3598, 0, 0.25], ["Sr", "6a", 0, 0, 0.25], ["F", "36f", 0.0379, 0.5179, 0.4181], ["F", "36f", 0.0807, 0.1794, 0.5906]], "relaxed_in": "r²SCAN", "starting_structure": "a calculated one from the Alexandria database"}, "values": {"magnetic_order": "ferromagnetic", "kind_of_order_is_decided_in_this_method": false, "net_moment_μB_per_formula_unit": 1.0, "magnetisation_T": 0.053, "site_moments_μB": {"Ag": 0.06, "F1": 0.07, "F2": 0.06}, "spin_polarisation_at_fermi_level_percent": -99, "whole_band_gap_of_the_insulating_spin_eV": 2.25, "list_of_orders": [{"order": "parallel spins", "energy_meV_per_magnetic_atom": 0}, {"order": "no moments", "energy_meV_per_magnetic_atom": 17.5}]}, "ground_state": {"method": "r²SCAN", "program": "dft", "energy_above_hull_meV_per_atom": 58}, "notes_on_the_results": {"notes": ["By their coarse meshes of k-points, the list's energies can be several meV off.", "The polarisation is averaged over about 0.1 eV, and is negative since it favours the minority spin.", "In a separate calculation of its elastic constants at 0 K, a strain lowered the structure's energy, so it came out mechanically unstable. These values are for it undistorted.", "The crystal's relaxation began in space group R3c with 32 atoms in the primitive cell, and ended within 0.03 Å of the higher symmetry of space group R-3c.", "The magnetic order is undecided, since a rougher run with opposed spins, which are slight within the atomic spheres, ended near or below parallel spins and wasn't followed up. The values are for the lowest of the other states.", "No state is clearly lower than this one, of those found from seven collinear starts. The list's distances and energies, per Ag, are from rougher runs with fewer k-points, on the structure relaxed from parallel spins. With the two compared states relaxed and with the full k-points, the best other state lies 17.5 meV per Ag higher. One rougher run, whose opposed spins are slight within the atomic spheres, ended 3.6 meV per Ag above parallel spins, and isn't counted among the other states. So parallel spins may lead by less or not at all.", "The ground state's Fermi level lies less than 0.1 eV below a gap of about 2.0 eV, with 2 holes between them for every 32 atoms. It is a half-metal, with its gap in the majority spin."]}}